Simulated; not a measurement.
{"formula": "Sr2Ir4InSb3", "space_group": "P-4m2", "property": "optical response and colour of a metal", "method": {"name": "r²SCAN", "program": "dft", "known_error": "In our tests on 21 metals, its reflectance near 633 nm missed the measured one by 4 percentage points in the median, but by 19 to 28 in copper, TiN and AuAl₂, and in an earlier test by 38 in VN."}, "notes": ["The spectrum is that of independent particles, without local fields or spin–orbit coupling. The free electrons' damping isn't calculated, but taken as 0.1 eV. The transitions between bands are smeared by 0.1 eV, and their lifetimes, which would smooth peaks and dips, are left out.", "A reflectance is a flat surface's at normal incidence, and the colour is that of its mirror reflection in daylight. They and ε are means over polarisations. The film is free-standing and has that mean ε, and the sunlight is AM1.5G. The sphere is far smaller than the wavelength, and a value for a range is a mean over photon energy.", "The lowest plasmon is taken as the first energy at which ε₁ rises through zero with an ε₂ under 2, or under 5 if that zero is sharp. The strongest peak of energy loss can lie far higher. Over 8 eV ε₁ often grazes zero, so the plasmon can be many eV wide, and another zero could have counted. Its energy hasn't been tested against measurement."], "structure": {"cell": {"a": 4.455, "c": 11.033}, "sites": [["Sr", "2g", 0, 0.5, 0.2504], ["Ir", "1a", 0, 0, 0], ["Ir", "1b", 0.5, 0.5, 0], ["Ir", "2g", 0, 0.5, 0.6342], ["In", "1c", 0.5, 0.5, 0.5], ["Sb", "1d", 0, 0, 0.5], ["Sb", "2g", 0, 0.5, 0.8677]], "relaxed_in": "r²SCAN", "starting_structure": "a calculated one from the Alexandria database"}, "values": {"unscreened_plasma_energy_of_free_electrons_eV": 3.22, "least_unscreened_plasma_energy_over_polarisations_eV": 2.1, "polarisation_of_plasmon_and_onset": "across c", "lowest_plasmon_eV": 14.29, "interband_onset_eV": null, "reflectance_percent": {"450 nm": 43, "550 nm": 50, "633 nm": 53, "650 nm": 54}, "permittivity_at_633_nm": {"ε1": -1.7, "ε2": 14}, "interband_ε2": {"0.5 eV": 65, "0.75 eV": 48, "1 eV": 32, "1.25 eV": 24, "1.5 eV": 20, "2 eV": 13, "3 eV": 8.1, "5 eV": 6.1}, "plasmonic_quality_−ε1/ε2_at_633_nm": 0.13, "colour_CIELAB": {"L*": 76, "a*": -1, "b*": 8, "C*": 8}, "sunlight_absorbed_by_an_opaque_piece_percent": 44, "daylight_through_a_10_nm_film_percent": 34, "width_of_hyperbolic_range_eV": 0.0, "absorption_of_a_small_sphere_in_water_um2_per_um3": {"400 to 700 nm": 23, "700 to 1350 nm": 6.0}, "mean_interband_ε2_from_800_to_2500_nm": 37}, "ground_state": {"method": "r²SCAN", "program": "dft", "energy_above_hull_meV_per_atom": 27, "magnetic_order": "none"}, "notes_on_the_results": {"notes": ["The free electrons' plasma energy is 3.22 eV (3.6 across c and 2.1 along c). The plasmon is given for light polarised across c, where the crystal conducts best. That polarisation's ε₁ first rises through zero at 1.16 eV, but with an ε₂ of 20 that is too damped to count as a plasmon. The lowest zero that is sharp, or has little loss, is the plasmon at 14.29 eV.", "Up to 8 eV, the mean ε₂ of the transitions between bands has a local peak of 7.6 at 5.8 eV. For light polarised across c, the ε₂ of the transitions between bands is already over 1 at 0.3 eV, the lowest energy that is looked at, so no onset is given. A clear window, in which it stays under 1 just above the plasmon, is looked for only where the plasmon lies under 5 eV.", "At 633 nm, by axis, ε is 1.2 + 15i across c and −7.7 + 10i along c. Depending on the polarisation, it reflects 48% across c and 62% along c, a contrast of 14 points.", "Between 0.5 and 5 eV, a small sphere of it in water absorbs with its most prominent peak at 4.32 eV, where its cross-section for each volume is 50 μm² per μm³ and ε is 0.21 + 6.0i for the polarisation that absorbs most. The sphere's plasmon needs ε₁ near −3.5 and a small ε₂.", "From 1.79 eV to 2.35 eV, ε₁ is negative for one polarisation and positive for another, and that is the widest of several such stretches. But to count as hyperbolic it has to be larger in size than ε₂ in both, and no such range is 0.05 eV wide. Within that stretch it comes nearest at 2.00 eV, where ε is 1.2 + 15i across c and −6.9 + 10i along c."]}, "run_times": {"this_property": ["r²SCAN single point with independent-particle optics (10 atoms, 294 k-points, 147-point k-mesh for the optics, 169 bands, k·p interpolation between the k-points): 2.2 min on 4 vCPUs (AMD EPYC)."]}}